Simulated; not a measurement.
{"formula": "Ca3Co3(AsO4)4", "space_group": "P2_1/c", "property": "relaxed structure and formation energy", "method": {"name": "r²SCAN+U (U = 2.3 eV on Co)", "program": "dft", "known_error": "On oxides and halides with a U in our tests, it missed measured formation enthalpies by 0.03 eV per atom and volumes by 1% on average. Its competing phases and elements may have used any of our builds. Put on one zero, their energies agreed within 0.13 meV per atom in nine of ten, but about one magnetic run in fifty ended in another state."}, "notes": ["A learned potential took the relaxation's first steps, and DFT finished it. No distortion of lower symmetry was looked for, except any that an order of spins or orbitals brings, so the crystal may be unstable against one.", "The hull is built from a list of measured and predicted phases of these elements, in the same method. Most of those were relaxed by a learned potential and then loosely by DFT, which in a few left the potential's cell as it was.", "The energies of the metals with a U, and of O₂, F₂ and Cl₂, each have a shift that is fitted to measured formation enthalpies.", "A label such as Ca1 counts that element's sites, in the structure's order.", "The formation energy is relative to fcc Ca, Co's fitted energy, black As (not its usual form) and O₂'s fitted energy.", "Our list of phases has no other structure of this formula, so none was compared.", "The relaxed crystal is itself among the listed phases, one from the Materials Project.", "Its gap is called direct or indirect in the zone of the magnetic cell, which is twice as large as the crystal's primitive cell and folds its bands.", "In our tests on oxides, the gap in r²SCAN with a U missed measured ones by 0.5 eV on average, and was about as often too wide as too narrow.", "r²SCAN+U can choose the wrong magnetic order, or give one to a crystal that really has none."], "caution": "Some of these results are doubtful; see the notes after them.", "values": {"formation_energy_eV_per_atom": -2.004, "energy_above_hull_meV_per_atom": 13, "band_gap_eV": 3.22, "gap_is_direct": false, "least_direct_gap_eV": 3.24, "density_g_per_cm3": 4.05, "volume_Å3_per_atom": 13.44, "magnetic_order": "antiferromagnetic", "kind_of_order_is_decided_in_this_method": true, "net_moment_μB_per_formula_unit": 0.0, "dimensions_of_bonding": 3, "is_polar": false, "nearest_neighbours_Å": {"As–O": 1.65, "Co–O": 1.98, "Ca–O": 2.27}, "neighbours": {"Ca1": "6 O (2 at 2.27, 2 at 2.30 and 2 at 2.44 Å) [CaO₆ octahedron, angles 75 to 105°]", "Ca2": "7 O at 2.30 to 2.69 Å [1 more O at 3.14 Å]", "Co1": "4 O (2 at 1.99 and 2 at 2.02 Å) [CoO₄ square, angles 85 to 95°]", "Co2": "5 O at 1.98 to 2.11 Å [distorted CoO₅ trigonal bipyramid]", "As1 and As2": "4 O at 1.65 to 1.73 Å [AsO₄ tetrahedron, angles 103 to 115°]", "O1": "1 As at 1.71 Å, 1 Co at 2.11 Å (As–O–Co 114°) and 2 Ca at 2.44 and 2.69 Å", "O2": "1 As at 1.65 Å and 1 Ca at 2.30 Å", "O3, O4 and O8": "1 As at 1.70 to 1.71 Å, 1 Co at 1.98 to 2.04 Å (As–O–Co 116 to 132°) and 1 Ca at 2.36 to 2.57 Å", "O5": "1 As at 1.67 Å, 1 Co at 2.09 Å and 1 Ca at 2.27 Å", "O6": "1 As at 1.73 Å, 2 Co at 1.99 and 2.10 Å and 1 Ca at 2.64 Å", "O7": "1 As at 1.66 Å and 2 Ca at 2.30 and 2.66 Å"}, "shortest_distances_of_other_pairs_Å": {"Ca–Co": 3.35, "Co–Co": 3.56}, "lowest_mixture_of_other_formulas": [{"formula": "Ca2As2O7", "space_group": "P-1", "share_of_atoms": 0.635, "formation_energy_eV_per_atom": -2.371, "structure_is_by_analogy": true}, {"formula": "Co7O2(AsO6)(AsO4)", "space_group": "Imma", "share_of_atoms": 0.303, "formation_energy_eV_per_atom": -1.394, "structure_is_from": "the Materials Project"}, {"formula": "Co3(AsO4)2", "space_group": "P2_1/c", "share_of_atoms": 0.062, "formation_energy_eV_per_atom": -1.437, "structure_is_from": "the Materials Project"}], "energy_above_that_mixture_meV_per_atom": 13}, "structure": {"cell": {"a": 9.024, "b": 5.066, "c": 17.143, "beta": 116.88}, "sites": [["Ca", "2a", 0, 0, 0], ["Ca", "4e", 0.3135, 0.0379, 0.2699], ["Co", "2d", 0.5, 0, 0.5], ["Co", "4e", 0.1966, 0.5216, 0.3745], ["As", "4e", 0.038, 0.5166, 0.1548], ["As", "4e", 0.4352, 0.5128, 0.5957], ["O", "4e", 0.0289, 0.6478, 0.6417], ["O", "4e", 0.0998, 0.1385, 0.5897], ["O", "4e", 0.149, 0.584, 0.8539], ["O", "4e", 0.1876, 0.0452, 0.7584], ["O", "4e", 0.2548, 0.5635, 0.5068], ["O", "4e", 0.417, 0.1972, 0.9178], ["O", "4e", 0.4365, 0.6224, 0.6876], ["O", "4e", 0.4937, 0.6988, 0.8964]], "relaxed_in": "r²SCAN+U (U = 2.3 eV on Co)", "before_relaxation": {"source": "a calculated one from the Materials Project", "space_group": "P2_1/c", "cell": {"a": 9.246, "b": 5.17, "c": 17.272, "beta": 117.01}, "sites": [["Ca", "2a", 0, 0, 0], ["Ca", "4e", 0.3096, 0.0374, 0.2685], ["Co", "2d", 0.5, 0, 0.5], ["Co", "4e", 0.2007, 0.5233, 0.3781], ["As", "4e", 0.0382, 0.5089, 0.1577], ["As", "4e", 0.4359, 0.5097, 0.5958], ["O", "4e", 0.0286, 0.6576, 0.6421], ["O", "4e", 0.1015, 0.1552, 0.5942], ["O", "4e", 0.1474, 0.5957, 0.8515], ["O", "4e", 0.188, 0.0538, 0.7628], ["O", "4e", 0.2524, 0.5529, 0.5063], ["O", "4e", 0.4214, 0.2012, 0.9193], ["O", "4e", 0.4368, 0.616, 0.6885], ["O", "4e", 0.4886, 0.6991, 0.8961]]}}, "notes_on_the_results": {"notes": ["Through its 6 O, Ca1 shares edges with 2 Co, and corners with 2 Ca (Ca–O–Ca 110°) and 6 As. Through its 7 O, Ca2 shares edges with 2 Co and 1 As, and corners with 3 Ca, 2 Co and 5 As. Through its 4 O, Co1 shares edges with 2 Ca, and corners with 2 Co (Co–O–Co 131°) and 4 As. Through its 5 O, Co2 shares edges with 2 Ca, and corners with 2 Ca, 1 Co (Co–O–Co 131°) and 5 As. Through its 4 O, As1 shares corners with 5 Ca and 3 Co. Through its 4 O, As2 shares an edge with 1 Ca, and corners with 3 Ca and 4 Co.", "Occupations of the d shells' natural orbitals, out of 1 for each spin, with U = 2.3 eV on Co: Co1, majority 1.00 × 3, 0.99, 0.98 and minority 1.00, 0.98, 0.18, 0.04, 0.03; Co2, majority 1.00 × 3, 0.99 × 2 and minority 0.99 × 2, 0.13, 0.07, 0.05.", "The electrons with a U may settle in several states, and this is the lowest that a search found in this cell."]}, "run_times": {"relaxation_and_ground_state": ["The learned potential PET-OMat, first guess at the structure, which DFT may not use (52 atoms): 10 s on 4 vCPUs (Intel Xeon).", "r²SCAN+U single point, 29 runs: from 23 s (52 atoms, 12 k-points, light settings) to 7.1 min (52 atoms, 72 k-points, spin-polarised) on 4 vCPUs, summing to 75 min.", "r²SCAN+U single point, 3 runs (spin-polarised): from 5 s (104 atoms, 8 k-points, light settings) to 9 s (52 atoms, 72 k-points) on one H100 GPU, summing to 20 s.", "r²SCAN+U single point, 2 runs (spin-polarised): 63 s (52 atoms, 12 k-points, light settings) and 14 min (104 atoms, 36 k-points) on 16 vCPUs (Intel Xeon).", "r²SCAN+U search for the lowest filling of the orbitals, 2 runs (spin-polarised, light settings): 4.7 min (52 atoms, 6 k-points) and 6.4 min (104 atoms, 4 k-points) on 16 vCPUs (AMD EPYC).", "r²SCAN+U relaxation (52 atoms, 16 k-points, spin-polarised, 7 steps): 3.7 min on 4 vCPUs (Intel Xeon).", "r²SCAN+U single point with band energies, 2 runs (104 atoms, 36 k-points, spin-polarised): 6.7 min (bands at 21 k-points) and 7.1 min (bands at 29 k-points) on 16 vCPUs.", "Together these used 16 vCPU-hours and 20 s of an H100."]}}